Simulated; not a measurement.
{"formula": "SbXeF7", "space_group": "P2_1/c", "property": "spin–orbit splittings at the band edges", "method": {"name": "r²SCAN with spin–orbit coupling", "program": "dft", "known_error": "In our tests on 11 semiconductors with no atom heavier than tellurium, r²SCAN's split-off energies were typically 5% under the measured ones (in Carrier and Wei, arXiv:cond-mat/0403409), while its gaps are usually too narrow, and its spin splittings have had only one test against measurement (Sakano et al., arXiv:1205.3005)."}, "notes": ["The bands, and so the gap, were made self-consistent with spin–orbit coupling, with no atom moved.", "The crystal has an inversion, which with time reversal keeps every level twofold, so no band's spins are split.", "Coordinates of k are in the reciprocal axes of the conventional cell.", "The remaining notes are on the crystal's structure and ground state.", "In a crystal of molecules, the gap in r²SCAN+rVV10 was typically 35 to 45% narrower than by G₀W₀ in our tests.", "With spin–orbit coupling a gap in r²SCAN+rVV10 is usually too narrow, so it needn't be nearer the real one than the gap without."], "caution": "The crystal's structure or ground state is in some doubt; see the notes after the results.", "structure": {"cell": {"a": 5.123, "b": 11.201, "c": 10.611, "beta": 96.4}, "sites": [["Sb", "4e", 0.0913, 0.0078, 0.2627], ["Xe", "4e", 0.465, 0.7313, 0.9759], ["F", "4e", 0.0188, 0.6324, 0.1365], ["F", "4e", 0.0864, 0.5684, 0.3873], ["F", "4e", 0.189, 0.0875, 0.6962], ["F", "4e", 0.2299, 0.6258, 0.6864], ["F", "4e", 0.2877, 0.5515, 0.9253], ["F", "4e", 0.3748, 0.1191, 0.9762], ["F", "4e", 0.3961, 0.0971, 0.2433]], "relaxed_in": "r²SCAN+rVV10", "starting_structure": "a measured one from the Crystallography Open Database"}, "values": {"r²SCAN_gap_without_the_coupling_eV": 3.43, "r²SCAN_gap_with_the_coupling_eV": 3.24, "valence_top_at": "near k = (0.13, 0.21, 0.29)", "conduction_bottom_at": "Γ", "valence_spin_splitting_meV": 0, "valence_spin_splitting_coefficient_α_eV_Å": 0, "conduction_spin_splitting_meV": 0, "conduction_spin_splitting_coefficient_α_eV_Å": 0}, "ground_state": {"method": "r²SCAN+rVV10", "program": "dft", "energy_above_hull_meV_per_atom": 0, "magnetic_order": "none"}, "notes_on_the_results": {"notes": ["Without the coupling, neither edge is a threefold level that lies clear of the other bands, so no split-off energy is given.", "The remaining notes are on the crystal's structure and ground state.", "The ground state's band edges weren't searched for again with spin–orbit coupling, so its gap with that may be too wide."]}, "run_times": {"this_property": ["r²SCAN single point (36 atoms, 20 k-points): 28 s on 4 vCPUs (Intel Xeon).", "r²SCAN single point (36 atoms, 72 k-points): 14 s on 16 vCPUs (AMD EPYC).", "r²SCAN single point with band energies, 2 runs (36 atoms, 20 k-points): 12 s (bands at 5 k-points) and 36 s (bands at 54 k-points) on 16 vCPUs (Intel Xeon).", "r²SCAN+SOC single point with band energies (36 atoms, 20 k-points, with a search for the band edges over many further k-points): 41 s on 16 vCPUs (Intel Xeon).", "Together these used 29 vCPU-minutes."]}}